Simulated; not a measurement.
{"material": "amorphous Ge₀.₈B₀.₂O₁.₉ on 4H-SiC", "family": "amorphous insulators on GaN and silicon carbide", "design": {"channel": "4H-SiC", "host": "Ge", "guest": "B", "share": 0.2, "nitrogen": 0}, "what": "one periodic stack of amorphous Ge₀.₈B₀.₂O₁.₉ and 4H-SiC(0001), with two interfaces", "formula": "B8C120Ge32H24O88Si120", "method": "Quenched from the melt with the learned potential PET-MAD, and partly relaxed in r²SCAN with the channel's inner planes held. The barriers use this stack's line-up, HSE06 edges for the channel, and dielectric-dependent PBE0 edges for the vibrating glass. The channel is two mirrored halves, whose backs are capped with hydrogen and face each other across a gap.", "check_against_measurements": {"summary": "Barriers for holes were compared with 18 photoemission values from three groups, mostly of simple oxides on GaN. A change of insulator within one group's values was 0.63 eV off, against 1.03 eV for predicting no change, but among the metal oxides alone it was hardly better than predicting no change. Barriers for electrons failed the same check (1.6 eV off, no better than no change), and oxynitrides, the interface's own dipole and the other properties are unchecked.", "properties": {"barrier for holes": {"bar": "missed, with an error in a change of 0.63 eV, where 0.5 was allowed and predicting no change gives 1.03", "least_change_taken_as_resolved": "0.65 eV"}}, "failed": {"barrier for electrons": "an error in a change of 1.63 eV, against a bar of 0.50 and 1.60 for predicting no change"}}, "known_limit": "Against 12 measured cases on GaN and SiC, ten of this method's conduction edges were within about 0.8 eV, as often high as low. MgO's was about 3 eV too low, and that of an oxide of Al and Ti 1.5 eV too high. So a change in the barrier for electrons between insulators was no better than predicting none.", "caveats": ["By our own rule, a cell is partly crystallised if its cations' strongest Bragg peak is over half a perfect crystal's. Glassy ones have 0.15 to 0.4 of it, and some lie between.", "The hybrid's gaps of these glasses can miss those of real films by about 2 eV either way. Silica's is 9.9 eV against a measured 8.9 (Afanas'ev and Stesmans, 2000), and MgO's barriers on GaN are 2.3 eV for holes and 0.1 for electrons, against a measured 1.2 and 2.8 (Supardan and colleagues, 2019)."], "quench_ps": 13.8, "partly_crystallised": false, "strongest_bragg_peak_of_the_cations": 0.206, "barriers_ev": {"electrons": 0.073, "holes": 4.12}, "r2scan_gap_at_one_k_point_ev": 0.482, "largest_force_left_ev_angstrom": 0.137, "structure_from_learned_potential": {"lattice_angstrom": [[9.228, 5.328, 0.0], [-9.228, 5.328, 0.0], [0.0, 0.0, 48.503]], "sites_fractional": [["Si", 0.9985, 0.5018, 0.5631], ["Si", 0.1732, 0.839, 0.563], ["Si", 0.0087, 0.0067, 0.5673], ["Si", 0.1642, 0.3371, 0.5648], ["Si", 0.332, 0.6696, 0.5634], ["Si", 0.3362, 0.1727, 0.5621], ["Si", 0.5019, 0.5019, 0.5654], ["Si", 0.6617, 0.8347, 0.5667], ["Si", 0.4998, 0.0073, 0.5634], ["Si", 0.6667, 0.3379, 0.5634], ["Si", 0.8316, 0.6676, 0.566], ["Si", 0.832, 0.1702, 0.567], ["C", 0.166, 0.6682, 0.5508], ["C", 0.3347, 0.0051, 0.5499], ["C", 0.1667, 0.1716, 0.5518], ["C", 0.3343, 0.5023, 0.5526], ["C", 0.4992, 0.8373, 0.552], ["C", 0.5014, 0.3384, 0.5505], ["C", 0.6667, 0.671, 0.5527], ["C", 0.8352, 0.0019, 0.555], ["C", 0.6687, 0.1708, 0.5519], ["C", 0.8343, 0.5045, 0.5513], ["C", 0.001, 0.836, 0.5537], ["C", 0.9976, 0.334, 0.5518], ["Si", 0.1664, 0.6668, 0.5124], ["Si", 0.3337, 0.0007, 0.512], ["Si", 0.1659, 0.1673, 0.513], ["Si", 0.3337, 0.5, 0.5133], ["Si", 0.5002, 0.8339, 0.5131], ["Si", 0.5004, 0.3345, 0.5124], ["Si", 0.6667, 0.6676, 0.5136], ["Si", 0.8338, 0.0002, 0.5144], ["Si", 0.6675, 0.1675, 0.5131], ["Si", 0.8334, 0.501, 0.5128], ["Si", 0.9994, 0.8337, 0.5138], ["Si", 0.999, 0.3327, 0.5131], ["C", 0.1667, 0.5, 0.5002], ["C", 0.3333, 0.8333, 0.5002], ["C", 0.1667, 1.0, 0.5002], ["C", 0.3333, 0.3333, 0.5002], ["C", 0.5, 0.6667, 0.5002], ["C", 0.5, 0.1667, 0.5002], ["C", 0.6667, 0.5, 0.5002], ["C", 0.8333, 0.8333, 0.5002], ["C", 0.6667, 1.0, 0.5002], ["C", 0.8333, 0.3333, 0.5002], ["C", 0.0, 0.6667, 0.5002], ["C", 0.0, 0.1667, 0.5002], ["Si", 0.1667, 0.5, 0.4612], ["Si", 0.3333, 0.8333, 0.4612], ["Si", 0.1667, 1.0, 0.4612], ["Si", 0.3333, 0.3333, 0.4612], ["Si", 0.5, 0.6667, 0.4612], ["Si", 0.5, 0.1667, 0.4612], ["Si", 0.6667, 0.5, 0.4612], ["Si", 0.8333, 0.8333, 0.4612], ["Si", 0.6667, 1.0, 0.4612], ["Si", 0.8333, 0.3333, 0.4612], ["Si", 0.0, 0.6667, 0.4612], ["Si", 0.0, 0.1667, 0.4612], ["C", 0.1667, 0.6667, 0.4482], ["C", 0.3333, 0.0, 0.4482], ["C", 0.1667, 0.1667, 0.4482], ["C", 0.3333, 0.5, 0.4482], ["C", 0.5, 0.8333, 0.4482], ["C", 0.5, 0.3333, 0.4482], ["C", 0.6667, 0.6667, 0.4482], ["C", 0.8333, 0.0, 0.4482], ["C", 0.6667, 0.1667, 0.4482], ["C", 0.8333, 0.5, 0.4482], ["C", 0.0, 0.8333, 0.4482], ["C", 0.0, 0.3333, 0.4482], ["Si", 0.1667, 0.6667, 0.4093], ["Si", 0.3333, 0.0, 0.4093], ["Si", 0.1667, 0.1667, 0.4093], ["Si", 0.3333, 0.5, 0.4093], ["Si", 0.5, 0.8333, 0.4093], ["Si", 0.5, 0.3333, 0.4093], ["Si", 0.6667, 0.6667, 0.4093], ["Si", 0.8333, 0.0, 0.4093], ["Si", 0.6667, 0.1667, 0.4093], ["Si", 0.8333, 0.5, 0.4093], ["Si", 0.0, 0.8333, 0.4093], ["Si", 0.0, 0.3333, 0.4093], ["C", 1.0, 0.5, 0.3964], ["C", 0.1667, 0.8333, 0.3964], ["C", 0.0, 0.0, 0.3964], ["C", 0.1667, 0.3333, 0.3964], ["C", 0.3333, 0.6667, 0.3964], ["C", 0.3333, 0.1667, 0.3964], ["C", 0.5, 0.5, 0.3964], ["C", 0.6667, 0.8333, 0.3964], ["C", 0.5, 1.0, 0.3964], ["C", 0.6667, 0.3333, 0.3964], ["C", 0.8333, 0.6667, 0.3964], ["C", 0.8333, 0.1667, 0.3964], ["Si", 1.0, 0.5, 0.3574], ["Si", 0.1667, 0.8333, 0.3574], ["Si", 0.0, 0.0, 0.3574], ["Si", 0.1667, 0.3333, 0.3574], ["Si", 0.3333, 0.6667, 0.3574], ["Si", 0.3333, 0.1667, 0.3574], ["Si", 0.5, 0.5, 0.3574], ["Si", 0.6667, 0.8333, 0.3574], ["Si", 0.5, 1.0, 0.3574], ["Si", 0.6667, 0.3333, 0.3574], ["Si", 0.8333, 0.6667, 0.3574], ["Si", 0.8333, 0.1667, 0.3574], ["C", 0.1667, 0.6667, 0.3444], ["C", 0.3333, 0.0, 0.3444], ["C", 0.1667, 0.1667, 0.3444], ["C", 0.3333, 0.5, 0.3444], ["C", 0.5, 0.8333, 0.3444], ["C", 0.5, 0.3333, 0.3444], ["C", 0.6667, 0.6667, 0.3444], ["C", 0.8333, 0.0, 0.3444], ["C", 0.6667, 0.1667, 0.3444], ["C", 0.8333, 0.5, 0.3444], ["C", 0.0, 0.8333, 0.3444], ["C", 0.0, 0.3333, 0.3444], ["H", 0.1667, 0.6667, 0.3223], ["H", 0.3333, 0.0, 0.3223], ["H", 0.1667, 0.1667, 0.3223], ["H", 0.3333, 0.5, 0.3223], ["H", 0.5, 0.8333, 0.3223], ["H", 0.5, 0.3333, 0.3223], ["H", 0.6667, 0.6667, 0.3223], ["H", 0.8333, 0.0, 0.3223], ["H", 0.6667, 0.1667, 0.3223], ["H", 0.8333, 0.5, 0.3223], ["H", 0.0, 0.8333, 0.3223], ["H", 0.0, 0.3333, 0.3223], ["Si", 0.0032, 0.5062, 0.9986], ["Si", 0.1647, 0.8342, 0.0004], ["Si", 0.9999, 0.0023, 0.9997], ["Si", 0.1748, 0.3373, 0.9974], ["Si", 0.3367, 0.6746, 0.9996], ["Si", 0.3346, 0.168, 0.9996], ["Si", 0.4996, 0.5005, 0.9992], ["Si", 0.668, 0.8359, 0.0002], ["Si", 0.4986, 0.9974, 0.9998], ["Si", 0.667, 0.3344, 0.9994], ["Si", 0.835, 0.6694, 0.9997], ["Si", 0.8344, 0.1677, 0.9992], ["C", 0.1681, 0.6691, 0.0133], ["C", 0.3334, 0.0009, 0.0125], ["C", 0.1676, 0.1685, 0.0124], ["C", 0.3351, 0.5052, 0.0122], ["C", 0.5028, 0.8355, 0.0137], ["C", 0.5011, 0.3346, 0.013], ["C", 0.6671, 0.6676, 0.012], ["C", 0.8343, 0.0024, 0.0135], ["C", 0.6665, 0.1667, 0.012], ["C", 0.8342, 0.5013, 0.0125], ["C", 0.9995, 0.836, 0.0133], ["C", 0.0037, 0.3368, 0.0104], ["Si", 0.1668, 0.6667, 0.0518], ["Si", 0.3332, 0.0002, 0.0516], ["Si", 0.1667, 0.1671, 0.0514], ["Si", 0.3333, 0.5009, 0.0513], ["Si", 0.5005, 0.8336, 0.0521], ["Si", 0.5002, 0.3336, 0.0516], ["Si", 0.6666, 0.6666, 0.0514], ["Si", 0.8335, 0.0005, 0.0519], ["Si", 0.6665, 0.1664, 0.0514], ["Si", 0.8335, 0.5002, 0.0515], ["Si", 0.9998, 0.8339, 0.0519], ["Si", 0.0012, 0.3342, 0.0507], ["C", 0.1667, 0.5, 0.0648], ["C", 0.3333, 0.8333, 0.0648], ["C", 0.1667, 1.0, 0.0648], ["C", 0.3333, 0.3333, 0.0648], ["C", 0.5, 0.6667, 0.0648], ["C", 0.5, 0.1667, 0.0648], ["C", 0.6667, 0.5, 0.0648], ["C", 0.8333, 0.8333, 0.0648], ["C", 0.6667, 1.0, 0.0648], ["C", 0.8333, 0.3333, 0.0648], ["C", 0.0, 0.6667, 0.0648], ["C", 0.0, 0.1667, 0.0648], ["Si", 0.1667, 0.5, 0.1038], ["Si", 0.3333, 0.8333, 0.1038], ["Si", 0.1667, 1.0, 0.1038], ["Si", 0.3333, 0.3333, 0.1038], ["Si", 0.5, 0.6667, 0.1038], ["Si", 0.5, 0.1667, 0.1038], ["Si", 0.6667, 0.5, 0.1038], ["Si", 0.8333, 0.8333, 0.1038], ["Si", 0.6667, 1.0, 0.1038], ["Si", 0.8333, 0.3333, 0.1038], ["Si", 0.0, 0.6667, 0.1038], ["Si", 0.0, 0.1667, 0.1038], ["C", 0.1667, 0.6667, 0.1168], ["C", 0.3333, 0.0, 0.1168], ["C", 0.1667, 0.1667, 0.1168], ["C", 0.3333, 0.5, 0.1168], ["C", 0.5, 0.8333, 0.1168], ["C", 0.5, 0.3333, 0.1168], ["C", 0.6667, 0.6667, 0.1168], ["C", 0.8333, 0.0, 0.1168], ["C", 0.6667, 0.1667, 0.1168], ["C", 0.8333, 0.5, 0.1168], ["C", 0.0, 0.8333, 0.1168], ["C", 0.0, 0.3333, 0.1168], ["Si", 0.1667, 0.6667, 0.1557], ["Si", 0.3333, 0.0, 0.1557], ["Si", 0.1667, 0.1667, 0.1557], ["Si", 0.3333, 0.5, 0.1557], ["Si", 0.5, 0.8333, 0.1557], ["Si", 0.5, 0.3333, 0.1557], ["Si", 0.6667, 0.6667, 0.1557], ["Si", 0.8333, 0.0, 0.1557], ["Si", 0.6667, 0.1667, 0.1557], ["Si", 0.8333, 0.5, 0.1557], ["Si", 0.0, 0.8333, 0.1557], ["Si", 0.0, 0.3333, 0.1557], ["C", 1.0, 0.5, 0.1686], ["C", 0.1667, 0.8333, 0.1686], ["C", 0.0, 0.0, 0.1686], ["C", 0.1667, 0.3333, 0.1686], ["C", 0.3333, 0.6667, 0.1686], ["C", 0.3333, 0.1667, 0.1686], ["C", 0.5, 0.5, 0.1686], ["C", 0.6667, 0.8333, 0.1686], ["C", 0.5, 1.0, 0.1686], ["C", 0.6667, 0.3333, 0.1686], ["C", 0.8333, 0.6667, 0.1686], ["C", 0.8333, 0.1667, 0.1686], ["Si", 1.0, 0.5, 0.2076], ["Si", 0.1667, 0.8333, 0.2076], ["Si", 0.0, 0.0, 0.2076], ["Si", 0.1667, 0.3333, 0.2076], ["Si", 0.3333, 0.6667, 0.2076], ["Si", 0.3333, 0.1667, 0.2076], ["Si", 0.5, 0.5, 0.2076], ["Si", 0.6667, 0.8333, 0.2076], ["Si", 0.5, 1.0, 0.2076], ["Si", 0.6667, 0.3333, 0.2076], ["Si", 0.8333, 0.6667, 0.2076], ["Si", 0.8333, 0.1667, 0.2076], ["C", 0.1667, 0.6667, 0.2206], ["C", 0.3333, 0.0, 0.2206], ["C", 0.1667, 0.1667, 0.2206], ["C", 0.3333, 0.5, 0.2206], ["C", 0.5, 0.8333, 0.2206], ["C", 0.5, 0.3333, 0.2206], ["C", 0.6667, 0.6667, 0.2206], ["C", 0.8333, 0.0, 0.2206], ["C", 0.6667, 0.1667, 0.2206], ["C", 0.8333, 0.5, 0.2206], ["C", 0.0, 0.8333, 0.2206], ["C", 0.0, 0.3333, 0.2206], ["H", 0.1667, 0.6667, 0.2427], ["H", 0.3333, 0.0, 0.2427], ["H", 0.1667, 0.1667, 0.2427], ["H", 0.3333, 0.5, 0.2427], ["H", 0.5, 0.8333, 0.2427], ["H", 0.5, 0.3333, 0.2427], ["H", 0.6667, 0.6667, 0.2427], ["H", 0.8333, 0.0, 0.2427], ["H", 0.6667, 0.1667, 0.2427], ["H", 0.8333, 0.5, 0.2427], ["H", 0.0, 0.8333, 0.2427], ["H", 0.0, 0.3333, 0.2427], ["O", 0.0843, 0.7095, 0.8215], ["O", 0.1716, 0.0411, 0.7473], ["O", 0.9347, 0.1118, 0.7395], ["O", 0.3199, 0.6691, 0.5975], ["Ge", 0.8097, 0.2527, 0.8031], ["O", 0.5818, 0.7247, 0.9064], ["O", 0.8895, 0.8932, 0.778], ["O", 0.2378, 0.3756, 0.8216], ["B", 0.9499, 0.9321, 0.86], ["O", 0.4979, 0.019, 0.5969], ["O", 0.6494, 0.117, 0.8188], ["O", 0.134, 0.3776, 0.7656], ["O", 0.6765, 0.8472, 0.9662], ["O", 0.0019, 0.5033, 0.5973], ["Ge", 0.3572, 0.3284, 0.9476], ["Ge", 0.7379, 0.7181, 0.7035], ["Ge", 0.641, 0.418, 0.7243], ["Ge", 0.5741, 0.8456, 0.6324], ["Ge", 0.24, 0.8766, 0.9075], ["Ge", 0.324, 0.2739, 0.8238], ["Ge", 0.7417, 0.3703, 0.6675], ["O", 0.8879, 0.4798, 0.8651], ["Ge", 0.8062, 0.1723, 0.637], ["O", 0.6584, 0.4678, 0.6502], ["Ge", 0.2088, 0.1158, 0.6207], ["O", 0.6805, 0.4513, 0.7586], ["O", 0.3471, 0.7084, 0.9662], ["O", 0.2244, 0.249, 0.9181], ["O", 0.8105, 0.841, 0.8685], ["O", 0.2691, 0.6315, 0.7927], ["O", 0.8136, 0.7873, 0.6709], ["O", 0.7413, 0.376, 0.8077], ["O", 0.3426, 0.5239, 0.9089], ["Ge", 0.6624, 0.4921, 0.6149], ["O", 0.4865, 0.3895, 0.8063], ["Ge", 0.1668, 0.4464, 0.7993], ["O", 0.4728, 0.1795, 0.7683], ["O", 0.8386, 0.5205, 0.9233], ["O", 0.2271, 0.1191, 0.8025], ["Ge", 0.71, 0.8861, 0.8906], ["O", 0.4931, 0.4884, 0.9658], ["O", 0.8532, 0.2603, 0.6743], ["B", 0.4554, 0.5103, 0.7061], ["O", 0.9757, 0.9724, 0.8327], ["O", 0.3388, 0.1753, 0.966], ["Ge", 0.8287, 0.9982, 0.9517], ["O", 0.0629, 0.9759, 0.8774], ["O", 0.1337, 0.2571, 0.8728], ["O", 0.5135, 0.4988, 0.5992], ["O", 0.8189, 0.2767, 0.7661], ["O", 0.0082, 0.2194, 0.6398], ["O", 0.0613, 0.0486, 0.6616], ["O", 0.4081, 0.7171, 0.8767], ["Ge", 0.9904, 0.9934, 0.7502], ["Ge", 0.6583, 0.3607, 0.9316], ["O", 0.8464, 0.6748, 0.9659], ["Ge", 0.8578, 0.9715, 0.8081], ["O", 0.9191, 0.5254, 0.6685], ["O", 0.0366, 0.2169, 0.6891], ["O", 0.234, 0.6527, 0.6864], ["B", 0.2761, 0.6973, 0.8694], ["Ge", 0.2605, 0.7783, 0.8068], ["O", 0.5563, 0.6622, 0.7078], ["O", 0.2781, 0.0262, 0.6405], ["O", 0.4788, 0.9716, 0.9663], ["O", 0.4727, 0.4076, 0.7185], ["B", 0.1571, 0.3306, 0.6268], ["O", 0.8141, 0.6502, 0.5998], ["O", 0.1992, 0.8468, 0.5962], ["O", 0.9677, 0.3573, 0.7172], ["Ge", 0.0275, 0.553, 0.8415], ["O", 0.7112, 0.2687, 0.9069], ["Ge", 0.2899, 0.0589, 0.7756], ["O", 0.6722, 0.8678, 0.8151], ["Ge", 0.2197, 0.1451, 0.8841], ["B", 0.3919, 0.8404, 0.9533], ["O", 0.3051, 0.0596, 0.9026], ["Ge", 0.9649, 0.2816, 0.7498], ["Ge", 0.3319, 0.5906, 0.6673], ["O", 0.361, 0.8411, 0.9259], ["O", 0.4247, 0.8673, 0.6409], ["Ge", 0.1586, 0.5936, 0.6164], ["O", 0.9098, 0.1525, 0.8008], ["O", 0.8261, 0.1732, 0.6003], ["O", 0.1047, 0.8271, 0.6871], ["O", 0.6699, 0.3246, 0.966], ["O", 0.7278, 0.99, 0.6474], ["O", 0.5, 0.6784, 0.6506], ["O", 0.6667, 0.3524, 0.5964], ["Ge", 0.8832, 0.4183, 0.8995], ["O", 0.6894, 0.2436, 0.64], ["O", 0.6493, 0.3039, 0.6993], ["Ge", 0.9922, 0.8977, 0.683], ["O", 0.1437, 0.7122, 0.6386], ["O", 0.4043, 0.8642, 0.8299], ["O", 0.0601, 0.7554, 0.9172], ["O", 0.7791, 0.5867, 0.7112], ["O", 0.8319, 0.1534, 0.9652], ["O", 0.3441, 0.1743, 0.5953], ["Ge", 0.9949, 0.674, 0.9493], ["Ge", 0.3477, 0.9422, 0.6195], ["O", 0.9968, 0.4153, 0.8154], ["O", 0.0072, 0.5274, 0.965], ["O", 0.2036, 0.3417, 0.9643], ["O", 0.0442, 0.024, 0.6011], ["O", 0.9097, 0.8822, 0.7176], ["O", 0.8249, 0.0053, 0.916], ["O", 0.1894, 0.5714, 0.8547], ["O", 0.2672, 0.8858, 0.7791], ["O", 0.1516, 0.346, 0.5982], ["O", 0.6358, 0.8241, 0.6002], ["B", 0.0391, 0.165, 0.6642], ["O", 0.3491, 0.221, 0.8561], ["Ge", 0.5924, 0.9506, 0.8346], ["Ge", 0.0894, 0.6686, 0.6731], ["Ge", 0.5935, 0.3404, 0.7874], ["O", 0.1946, 0.4796, 0.64], ["O", 0.9832, 0.0005, 0.9656], ["O", 0.2265, 0.788, 0.8755], ["Ge", 0.174, 0.3709, 0.901], ["B", 0.441, 0.6544, 0.8978], ["O", 0.1507, 0.8242, 0.9671], ["B", 0.9516, 0.2801, 0.694], ["O", 0.2483, 0.2805, 0.6366], ["O", 0.0411, 0.417, 0.908], ["O", 0.6531, 0.9819, 0.8688], ["O", 0.3376, 0.4675, 0.6897], ["O", 0.4999, 0.3541, 0.9223]]}, "structure_after_r2scan": {"lattice_angstrom": [[9.228, 5.328, 0.0], [-9.228, 5.328, 0.0], [0.0, 0.0, 48.503]], "sites_fractional": [["Si", 0.9984, 0.4985, 0.5633], ["Si", 0.173, 0.8352, 0.5635], ["Si", 0.0087, 0.0035, 0.5673], ["Si", 0.1648, 0.3338, 0.565], ["Si", 0.3326, 0.6665, 0.5637], ["Si", 0.337, 0.1701, 0.5624], ["Si", 0.5036, 0.4994, 0.566], ["Si", 0.6624, 0.832, 0.5667], ["Si", 0.5008, 0.0047, 0.5636], ["Si", 0.6673, 0.335, 0.5636], ["Si", 0.8328, 0.6654, 0.5661], ["Si", 0.8327, 0.1668, 0.5666], ["C", 0.1664, 0.6654, 0.5511], ["C", 0.3348, 0.0021, 0.5504], ["C", 0.1675, 0.1691, 0.552], ["C", 0.3352, 0.4995, 0.5531], ["C", 0.4996, 0.8348, 0.5523], ["C", 0.502, 0.3358, 0.5508], ["C", 0.6674, 0.6687, 0.553], ["C", 0.8354, 0.999, 0.5549], ["C", 0.6692, 0.1682, 0.552], ["C", 0.8347, 0.5019, 0.5515], ["C", 0.0019, 0.8336, 0.5539], ["C", 0.9984, 0.3315, 0.552], ["Si", 0.1664, 0.6663, 0.5125], ["Si", 0.3337, 0.0003, 0.5122], ["Si", 0.1661, 0.167, 0.513], ["Si", 0.334, 0.4995, 0.5134], ["Si", 0.5, 0.8334, 0.5131], ["Si", 0.5004, 0.3342, 0.5125], ["Si", 0.6667, 0.6671, 0.5136], ["Si", 0.8339, 0.9995, 0.5142], ["Si", 0.6674, 0.1671, 0.513], ["Si", 0.8336, 0.5006, 0.5128], ["Si", 0.9997, 0.8332, 0.5137], ["Si", 0.9991, 0.3323, 0.5131], ["C", 0.1667, 0.5, 0.5002], ["C", 0.3333, 0.8333, 0.5002], ["C", 0.1667, 1.0, 0.5002], ["C", 0.3333, 0.3333, 0.5002], ["C", 0.5, 0.6667, 0.5002], ["C", 0.5, 0.1667, 0.5002], ["C", 0.6667, 0.5, 0.5002], ["C", 0.8333, 0.8333, 0.5002], ["C", 0.6667, 1.0, 0.5002], ["C", 0.8333, 0.3333, 0.5002], ["C", 0.0, 0.6667, 0.5002], ["C", 0.0, 0.1667, 0.5002], ["Si", 0.1667, 0.5, 0.4612], ["Si", 0.3333, 0.8333, 0.4612], ["Si", 0.1667, 1.0, 0.4612], ["Si", 0.3333, 0.3333, 0.4612], ["Si", 0.5, 0.6667, 0.4612], ["Si", 0.5, 0.1667, 0.4612], ["Si", 0.6667, 0.5, 0.4612], ["Si", 0.8333, 0.8333, 0.4612], ["Si", 0.6667, 1.0, 0.4612], ["Si", 0.8333, 0.3333, 0.4612], ["Si", 0.0, 0.6667, 0.4612], ["Si", 0.0, 0.1667, 0.4612], ["C", 0.1667, 0.6667, 0.4482], ["C", 0.3333, 0.0, 0.4482], ["C", 0.1667, 0.1667, 0.4482], ["C", 0.3333, 0.5, 0.4482], ["C", 0.5, 0.8333, 0.4482], ["C", 0.5, 0.3333, 0.4482], ["C", 0.6667, 0.6667, 0.4482], ["C", 0.8333, 0.0, 0.4482], ["C", 0.6667, 0.1667, 0.4482], ["C", 0.8333, 0.5, 0.4482], ["C", 0.0, 0.8333, 0.4482], ["C", 0.0, 0.3333, 0.4482], ["Si", 0.1667, 0.6667, 0.4093], ["Si", 0.3333, 0.0, 0.4093], ["Si", 0.1667, 0.1667, 0.4093], ["Si", 0.3333, 0.5, 0.4093], ["Si", 0.5, 0.8333, 0.4093], ["Si", 0.5, 0.3333, 0.4093], ["Si", 0.6667, 0.6667, 0.4093], ["Si", 0.8333, 0.0, 0.4093], ["Si", 0.6667, 0.1667, 0.4093], ["Si", 0.8333, 0.5, 0.4093], ["Si", 0.0, 0.8333, 0.4093], ["Si", 0.0, 0.3333, 0.4093], ["C", 1.0, 0.5, 0.3964], ["C", 0.1667, 0.8333, 0.3964], ["C", 0.0, 0.0, 0.3964], ["C", 0.1667, 0.3333, 0.3964], ["C", 0.3333, 0.6667, 0.3964], ["C", 0.3333, 0.1667, 0.3964], ["C", 0.5, 0.5, 0.3964], ["C", 0.6667, 0.8333, 0.3964], ["C", 0.5, 1.0, 0.3964], ["C", 0.6667, 0.3333, 0.3964], ["C", 0.8333, 0.6667, 0.3964], ["C", 0.8333, 0.1667, 0.3964], ["Si", 1.0, 0.5, 0.3574], ["Si", 0.1667, 0.8333, 0.3574], ["Si", 0.0, 0.0, 0.3574], ["Si", 0.1667, 0.3333, 0.3574], ["Si", 0.3333, 0.6667, 0.3574], ["Si", 0.3333, 0.1667, 0.3574], ["Si", 0.5, 0.5, 0.3574], ["Si", 0.6667, 0.8333, 0.3574], ["Si", 0.5, 1.0, 0.3574], ["Si", 0.6667, 0.3333, 0.3574], ["Si", 0.8333, 0.6667, 0.3574], ["Si", 0.8333, 0.1667, 0.3574], ["C", 0.1667, 0.6667, 0.3444], ["C", 0.3333, 0.0, 0.3444], ["C", 0.1667, 0.1667, 0.3444], ["C", 0.3333, 0.5, 0.3444], ["C", 0.5, 0.8333, 0.3444], ["C", 0.5, 0.3333, 0.3444], ["C", 0.6667, 0.6667, 0.3444], ["C", 0.8333, 0.0, 0.3444], ["C", 0.6667, 0.1667, 0.3444], ["C", 0.8333, 0.5, 0.3444], ["C", 0.0, 0.8333, 0.3444], ["C", 0.0, 0.3333, 0.3444], ["H", 0.1667, 0.6667, 0.3223], ["H", 0.3333, 0.0, 0.3223], ["H", 0.1667, 0.1667, 0.3223], ["H", 0.3333, 0.5, 0.3223], ["H", 0.5, 0.8333, 0.3223], ["H", 0.5, 0.3333, 0.3223], ["H", 0.6667, 0.6667, 0.3223], ["H", 0.8333, 0.0, 0.3223], ["H", 0.6667, 0.1667, 0.3223], ["H", 0.8333, 0.5, 0.3223], ["H", 0.0, 0.8333, 0.3223], ["H", 0.0, 0.3333, 0.3223], ["Si", 0.0001, 0.5017, 0.9995], ["Si", 0.1625, 0.831, 0.0006], ["Si", 0.9976, 0.9992, 0.0001], ["Si", 0.1714, 0.3339, 0.9982], ["Si", 0.3342, 0.6705, 0.0005], ["Si", 0.3321, 0.1648, 0.0004], ["Si", 0.4969, 0.4969, 0.9997], ["Si", 0.6651, 0.8325, 0.0009], ["Si", 0.4958, 0.9941, 0.0002], ["Si", 0.6634, 0.3309, 0.0004], ["Si", 0.8323, 0.6661, 0.0001], ["Si", 0.8319, 0.1648, 0.9996], ["C", 0.1658, 0.666, 0.0135], ["C", 0.3312, 0.998, 0.0127], ["C", 0.1652, 0.1655, 0.0127], ["C", 0.3328, 0.5019, 0.0125], ["C", 0.5006, 0.8327, 0.0141], ["C", 0.4986, 0.332, 0.0135], ["C", 0.6648, 0.6646, 0.0122], ["C", 0.8322, 0.9997, 0.0136], ["C", 0.6643, 0.1637, 0.0122], ["C", 0.8316, 0.4983, 0.0128], ["C", 0.9976, 0.8333, 0.0133], ["C", 0.0011, 0.3334, 0.0108], ["Si", 0.1664, 0.6663, 0.0519], ["Si", 0.3328, 0.9996, 0.0517], ["Si", 0.1661, 0.1664, 0.0516], ["Si", 0.333, 0.5003, 0.0515], ["Si", 0.5002, 0.8332, 0.0523], ["Si", 0.4998, 0.3332, 0.0519], ["Si", 0.6662, 0.6659, 0.0516], ["Si", 0.8332, 0.0001, 0.052], ["Si", 0.666, 0.1656, 0.0515], ["Si", 0.833, 0.4997, 0.0517], ["Si", 0.9996, 0.8335, 0.0519], ["Si", 0.0007, 0.3335, 0.051], ["C", 0.1667, 0.5, 0.0648], ["C", 0.3333, 0.8333, 0.0648], ["C", 0.1667, 1.0, 0.0648], ["C", 0.3333, 0.3333, 0.0648], ["C", 0.5, 0.6667, 0.0648], ["C", 0.5, 0.1667, 0.0648], ["C", 0.6667, 0.5, 0.0648], ["C", 0.8333, 0.8333, 0.0648], ["C", 0.6667, 1.0, 0.0648], ["C", 0.8333, 0.3333, 0.0648], ["C", 0.0, 0.6667, 0.0648], ["C", 0.0, 0.1667, 0.0648], ["Si", 0.1667, 0.5, 0.1038], ["Si", 0.3333, 0.8333, 0.1038], ["Si", 0.1667, 1.0, 0.1038], ["Si", 0.3333, 0.3333, 0.1038], ["Si", 0.5, 0.6667, 0.1038], ["Si", 0.5, 0.1667, 0.1038], ["Si", 0.6667, 0.5, 0.1038], ["Si", 0.8333, 0.8333, 0.1038], ["Si", 0.6667, 1.0, 0.1038], ["Si", 0.8333, 0.3333, 0.1038], ["Si", 0.0, 0.6667, 0.1038], ["Si", 0.0, 0.1667, 0.1038], ["C", 0.1667, 0.6667, 0.1168], ["C", 0.3333, 0.0, 0.1168], ["C", 0.1667, 0.1667, 0.1168], ["C", 0.3333, 0.5, 0.1168], ["C", 0.5, 0.8333, 0.1168], ["C", 0.5, 0.3333, 0.1168], ["C", 0.6667, 0.6667, 0.1168], ["C", 0.8333, 0.0, 0.1168], ["C", 0.6667, 0.1667, 0.1168], ["C", 0.8333, 0.5, 0.1168], ["C", 0.0, 0.8333, 0.1168], ["C", 0.0, 0.3333, 0.1168], ["Si", 0.1667, 0.6667, 0.1557], ["Si", 0.3333, 0.0, 0.1557], ["Si", 0.1667, 0.1667, 0.1557], ["Si", 0.3333, 0.5, 0.1557], ["Si", 0.5, 0.8333, 0.1557], ["Si", 0.5, 0.3333, 0.1557], ["Si", 0.6667, 0.6667, 0.1557], ["Si", 0.8333, 0.0, 0.1557], ["Si", 0.6667, 0.1667, 0.1557], ["Si", 0.8333, 0.5, 0.1557], ["Si", 0.0, 0.8333, 0.1557], ["Si", 0.0, 0.3333, 0.1557], ["C", 1.0, 0.5, 0.1686], ["C", 0.1667, 0.8333, 0.1686], ["C", 0.0, 0.0, 0.1686], ["C", 0.1667, 0.3333, 0.1686], ["C", 0.3333, 0.6667, 0.1686], ["C", 0.3333, 0.1667, 0.1686], ["C", 0.5, 0.5, 0.1686], ["C", 0.6667, 0.8333, 0.1686], ["C", 0.5, 1.0, 0.1686], ["C", 0.6667, 0.3333, 0.1686], ["C", 0.8333, 0.6667, 0.1686], ["C", 0.8333, 0.1667, 0.1686], ["Si", 1.0, 0.5, 0.2076], ["Si", 0.1667, 0.8333, 0.2076], ["Si", 0.0, 0.0, 0.2076], ["Si", 0.1667, 0.3333, 0.2076], ["Si", 0.3333, 0.6667, 0.2076], ["Si", 0.3333, 0.1667, 0.2076], ["Si", 0.5, 0.5, 0.2076], ["Si", 0.6667, 0.8333, 0.2076], ["Si", 0.5, 1.0, 0.2076], ["Si", 0.6667, 0.3333, 0.2076], ["Si", 0.8333, 0.6667, 0.2076], ["Si", 0.8333, 0.1667, 0.2076], ["C", 0.1667, 0.6667, 0.2206], ["C", 0.3333, 0.0, 0.2206], ["C", 0.1667, 0.1667, 0.2206], ["C", 0.3333, 0.5, 0.2206], ["C", 0.5, 0.8333, 0.2206], ["C", 0.5, 0.3333, 0.2206], ["C", 0.6667, 0.6667, 0.2206], ["C", 0.8333, 0.0, 0.2206], ["C", 0.6667, 0.1667, 0.2206], ["C", 0.8333, 0.5, 0.2206], ["C", 0.0, 0.8333, 0.2206], ["C", 0.0, 0.3333, 0.2206], ["H", 0.1667, 0.6667, 0.2427], ["H", 0.3333, 0.0, 0.2427], ["H", 0.1667, 0.1667, 0.2427], ["H", 0.3333, 0.5, 0.2427], ["H", 0.5, 0.8333, 0.2427], ["H", 0.5, 0.3333, 0.2427], ["H", 0.6667, 0.6667, 0.2427], ["H", 0.8333, 0.0, 0.2427], ["H", 0.6667, 0.1667, 0.2427], ["H", 0.8333, 0.5, 0.2427], ["H", 0.0, 0.8333, 0.2427], ["H", 0.0, 0.3333, 0.2427], ["O", 0.0594, 0.6605, 0.8251], ["O", 0.1619, 0.0098, 0.7501], ["O", 0.9236, 0.0772, 0.7414], ["O", 0.3213, 0.6641, 0.598], ["Ge", 0.7962, 0.201, 0.8065], ["O", 0.5644, 0.6974, 0.9104], ["O", 0.8788, 0.855, 0.7792], ["O", 0.2542, 0.37, 0.8241], ["B", 0.9303, 0.8897, 0.8632], ["O", 0.5008, 0.016, 0.5974], ["O", 0.6278, 0.0629, 0.819], ["O", 0.1208, 0.3261, 0.7699], ["O", 0.6723, 0.8429, 0.9669], ["O", 0.0018, 0.4971, 0.5976], ["Ge", 0.3476, 0.3207, 0.9488], ["Ge", 0.7447, 0.6991, 0.7043], ["Ge", 0.6351, 0.3995, 0.7265], ["Ge", 0.5706, 0.8402, 0.632], ["Ge", 0.2325, 0.8543, 0.9084], ["Ge", 0.3159, 0.2465, 0.8263], ["Ge", 0.7557, 0.3696, 0.6689], ["O", 0.864, 0.4288, 0.8674], ["Ge", 0.8095, 0.1653, 0.6362], ["O", 0.6774, 0.4701, 0.6504], ["Ge", 0.2068, 0.1087, 0.6204], ["O", 0.6632, 0.3921, 0.7607], ["O", 0.3447, 0.7012, 0.967], ["O", 0.2056, 0.2222, 0.92], ["O", 0.7912, 0.8009, 0.8722], ["O", 0.2366, 0.59, 0.793], ["O", 0.8226, 0.7609, 0.6716], ["O", 0.7291, 0.3259, 0.8108], ["O", 0.3223, 0.498, 0.9131], ["Ge", 0.6693, 0.4899, 0.615], ["O", 0.4827, 0.3497, 0.8092], ["Ge", 0.1533, 0.4083, 0.8022], ["O", 0.4553, 0.1238, 0.7742], ["O", 0.8219, 0.4976, 0.9236], ["O", 0.2075, 0.0974, 0.8042], ["Ge", 0.6943, 0.8543, 0.8935], ["O", 0.487, 0.4808, 0.9663], ["O", 0.8585, 0.2617, 0.6763], ["B", 0.4595, 0.4984, 0.706], ["O", 0.955, 0.9065, 0.835], ["O", 0.3339, 0.1695, 0.9668], ["Ge", 0.8242, 0.9926, 0.9526], ["O", 0.0409, 0.954, 0.8811], ["O", 0.1261, 0.2379, 0.8739], ["O", 0.5177, 0.4952, 0.6], ["O", 0.809, 0.2279, 0.7699], ["O", 0.0056, 0.2117, 0.641], ["O", 0.0545, 0.0361, 0.6622], ["O", 0.3929, 0.6829, 0.8791], ["Ge", 0.9806, 0.9603, 0.752], ["Ge", 0.6401, 0.344, 0.9328], ["O", 0.8425, 0.6684, 0.9661], ["Ge", 0.8419, 0.9187, 0.8109], ["O", 0.9201, 0.5292, 0.6793], ["O", 0.0303, 0.2013, 0.6905], ["O", 0.2408, 0.6429, 0.687], ["B", 0.263, 0.6677, 0.8718], ["Ge", 0.2331, 0.734, 0.8096], ["O", 0.563, 0.6487, 0.7064], ["O", 0.2753, 0.0189, 0.6405], ["O", 0.4737, 0.9644, 0.9667], ["O", 0.4705, 0.3982, 0.7209], ["B", 0.1586, 0.3243, 0.627], ["O", 0.8186, 0.6483, 0.6001], ["O", 0.1982, 0.8375, 0.597], ["O", 0.9626, 0.3328, 0.7211], ["Ge", 0.0066, 0.5051, 0.8449], ["O", 0.6874, 0.2369, 0.9107], ["Ge", 0.2691, 0.0226, 0.7796], ["O", 0.6549, 0.815, 0.8172], ["Ge", 0.2031, 0.1204, 0.8866], ["B", 0.3907, 0.8321, 0.954], ["O", 0.2905, 0.0359, 0.9041], ["Ge", 0.9566, 0.246, 0.7523], ["Ge", 0.336, 0.5804, 0.6672], ["O", 0.3602, 0.8288, 0.9263], ["O", 0.4182, 0.8579, 0.6409], ["Ge", 0.1591, 0.5873, 0.6163], ["O", 0.897, 0.1033, 0.8072], ["O", 0.8287, 0.166, 0.6], ["O", 0.1211, 0.8273, 0.6878], ["O", 0.6597, 0.3167, 0.967], ["O", 0.7222, 0.9844, 0.6479], ["O", 0.5032, 0.6759, 0.6508], ["O", 0.6677, 0.347, 0.5968], ["Ge", 0.8606, 0.3816, 0.9029], ["O", 0.7064, 0.2494, 0.6402], ["O", 0.647, 0.3009, 0.6989], ["Ge", 0.9981, 0.8851, 0.6833], ["O", 0.1277, 0.691, 0.6396], ["O", 0.3841, 0.8106, 0.8311], ["O", 0.0528, 0.7294, 0.9175], ["O", 0.7779, 0.5787, 0.721], ["O", 0.8297, 0.1492, 0.9655], ["O", 0.3449, 0.1707, 0.5958], ["Ge", 0.9902, 0.664, 0.9506], ["Ge", 0.3487, 0.9397, 0.6191], ["O", 0.9835, 0.3664, 0.8195], ["O", 0.0016, 0.5179, 0.9657], ["O", 0.1971, 0.3359, 0.9649], ["O", 0.0421, 0.0177, 0.6013], ["O", 0.9128, 0.8641, 0.7178], ["O", 0.8097, 0.9875, 0.9167], ["O", 0.17, 0.5349, 0.8593], ["O", 0.2288, 0.8447, 0.7839], ["O", 0.1504, 0.338, 0.5987], ["O", 0.6375, 0.8203, 0.6004], ["B", 0.0342, 0.1535, 0.6652], ["O", 0.3315, 0.185, 0.858], ["Ge", 0.573, 0.8991, 0.8358], ["Ge", 0.0959, 0.6619, 0.6749], ["Ge", 0.5811, 0.2901, 0.7905], ["O", 0.1964, 0.4722, 0.6402], ["O", 0.9794, 0.9956, 0.9659], ["O", 0.2204, 0.7651, 0.8766], ["Ge", 0.1565, 0.3441, 0.9031], ["B", 0.4247, 0.6251, 0.9013], ["O", 0.1464, 0.8167, 0.9671], ["B", 0.949, 0.268, 0.6965], ["O", 0.2443, 0.2701, 0.6375], ["O", 0.0153, 0.3751, 0.9116], ["O", 0.6356, 0.9412, 0.8696], ["O", 0.3425, 0.4552, 0.689], ["O", 0.4845, 0.3412, 0.9226]]}, "definitions": "The barrier for holes is the channel's valence edge less the insulator's, and that for electrons is the insulator's conduction edge less the channel's. By our own rule, the glass's valence edge passes over one filled level for every 20 anions, which in oxides usually puts it 0.2 to 0.7 eV under the highest, and with nitrogen can put it further. Its conduction edge passes over up to as many empty levels that are spread over fewer than ten atoms.", "run_times": ["r²SCAN and HSE06 on the channel's crystal (8 atoms): 8 s on 16 vCPUs (Intel Xeon).", "melt, quench and vibrations of the glass with PET-MAD, 6 runs (116 atoms): 2,607 to 2,742 s each on 4 vCPUs (AMD EPYC).", "r²SCAN relaxation of the glass in the DFT code, 6 runs (116 atoms): 144 to 982 s each on 16 vCPUs (AMD EPYC, Intel Xeon).", "levels of the glass in the DFT code, once with HSE06 and twice with dielectric-dependent PBE0, 6 runs (116 atoms): 396 to 903 s each on 16 vCPUs (AMD EPYC, Intel Xeon).", "melt and quench of the insulator on the channel with PET-MAD, 10 runs (296 atoms): 1,348 to 2,479 s each on 16 vCPUs (AMD EPYC).", "r²SCAN relaxation of the stack in the DFT code, 10 runs (392 atoms): 309 to 595 s each on 16 vCPUs (AMD EPYC, Intel Xeon)."]}